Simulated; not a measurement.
{"formula": "V2CAs", "space_group": "P6_3/mmc", "property": "cell", "units": {"volume": "Å³ per atom", "a": "Å", "c": "Å"}, "notes": ["A calculated cell leaves out zero-point and thermal expansion, unless its method names them.", "The starting structure is a calculated one from the Materials Project, with 8 atoms in the primitive cell.", "The ground states with a U are in PBE+U (U = 2.4 eV on V).", "Each ground state has the lowest of a few collinear magnetic orders, which needn't be the real crystal's.", "A method without structure_from relaxed the crystal itself. Its time sums all of its runs on this crystal, with any search of magnetic orders. A method with structure_from starts from that ground state, whose runs its time leaves out, and so does one with relaxed_again_from, which then relaxes the crystal by its own method. Runs on elements and free atoms, which many crystals share, are mostly left out too. Machines differ, so like runs' times can differ severalfold. K-points are counted before symmetry."], "calculated": {"the local density approximation": [{"method": "LDA", "program": "our DFT code", "values": {"volume": 11.26, "a": 3.049, "c": 11.188}, "magnetic_order": "none", "vCPU_hours": 0.14, "longest_run": "Our DFT code, LDA single point with band energies (8 atoms, 676 k-points, bands at 204 k-points): 24 s on 4 vCPUs (AMD EPYC)"}], "GGAs": [{"method": "AM05", "program": "VASP 6.6.1", "values": {"volume": 11.47, "a": 3.062, "c": 11.299}, "magnetic_order": "none"}, {"method": "BLYP", "program": "our DFT code", "values": {"volume": 12.48, "a": 3.17, "c": 11.471}, "magnetic_order": "none", "vCPU_hours": 0.15, "longest_run": "Our DFT code, BLYP single point (16 atoms, 216 k-points, spin-polarised, light settings): 24 s on 4 vCPUs (AMD EPYC)"}, {"method": "PBE", "program": "our DFT code", "values": {"volume": 11.92, "a": 3.107, "c": 11.404}, "magnetic_order": "none", "vCPU_hours": 0.14, "longest_run": "Our DFT code, PBE single point (16 atoms, 216 k-points, spin-polarised, light settings): 18 s on 4 vCPUs (AMD EPYC)"}, {"method": "PBEsol", "program": "our DFT code", "values": {"volume": 11.52, "a": 3.07, "c": 11.292}, "magnetic_order": "none", "vCPU_hours": 0.13, "longest_run": "Our DFT code, PBEsol single point (16 atoms, 288 k-points, spin-polarised, light settings): 14 s on 4 vCPUs (AMD EPYC)"}, {"method": "revPBE", "program": "our DFT code", "values": {"volume": 12.08, "a": 3.121, "c": 11.458}, "magnetic_order": "none", "vCPU_hours": 0.15, "longest_run": "Our DFT code, revPBE single point with band energies (8 atoms, 676 k-points, bands at 204 k-points): 26 s on 4 vCPUs (AMD EPYC)"}, {"method": "RPBE", "program": "our DFT code", "values": {"volume": 12.15, "a": 3.126, "c": 11.479}, "magnetic_order": "none", "vCPU_hours": 0.13, "longest_run": "Our DFT code, RPBE single point (16 atoms, 216 k-points, spin-polarised, light settings): 25 s on 4 vCPUs (AMD EPYC)"}], "GGAs with dispersion forces": [{"method": "BEEF-vdW", "program": "VASP 6.6.1", "values": {"volume": 11.95, "a": 3.112, "c": 11.399}, "magnetic_order": "none"}, {"method": "optB86b-vdW", "program": "VASP 6.6.1", "values": {"volume": 11.74, "a": 3.095, "c": 11.322}, "magnetic_order": "none"}, {"method": "optB88-vdW", "program": "VASP 6.6.1", "values": {"volume": 11.94, "a": 3.118, "c": 11.347}, "magnetic_order": "none"}, {"method": "PBE+D3", "program": "our DFT code", "values": {"volume": 11.49, "a": 3.067, "c": 11.284}, "magnetic_order": "none", "vCPU_hours": 0.16, "longest_run": "Our DFT code, PBE+D3 single point (16 atoms, 288 k-points, spin-polarised, light settings): 30 s on 4 vCPUs (AMD EPYC)"}, {"method": "rev-vdW-DF2", "program": "VASP 6.6.1", "values": {"volume": 11.77, "a": 3.098, "c": 11.329}, "magnetic_order": "none"}, {"method": "revPBE+D3", "program": "our DFT code", "values": {"volume": 11.26, "a": 3.043, "c": 11.228}, "magnetic_order": "none", "vCPU_hours": 0.14, "longest_run": "Our DFT code, revPBE+D3 single point (16 atoms, 288 k-points, spin-polarised, light settings): 14 s on 4 vCPUs (AMD EPYC)"}, {"method": "rVV10", "program": "VASP 6.6.1", "values": {"volume": 12.19, "a": 3.137, "c": 11.447}, "magnetic_order": "none"}, {"method": "vdW-DF-cx", "program": "VASP 6.6.1", "values": {"volume": 11.6, "a": 3.081, "c": 11.288}, "magnetic_order": "none"}, {"method": "vdW-DF2", "program": "VASP 6.6.1", "values": {"volume": 12.83, "a": 3.204, "c": 11.538}, "magnetic_order": "none"}, {"method": "vdW-DF3-opt2", "program": "VASP 6.6.1", "values": {"volume": 11.73, "a": 3.095, "c": 11.316}, "magnetic_order": "none"}], "meta-GGAs": [{"method": "LAK", "program": "VASP 6.6.1", "values": {"volume": 12.02, "a": 3.127, "c": 11.352}, "magnetic_order": "none"}, {"method": "MS2", "program": "VASP 6.6.1", "values": {"volume": 11.62, "a": 3.089, "c": 11.246}, "magnetic_order": "none"}, {"method": "OFR2", "program": "VASP 6.6.1", "values": {"volume": 11.69, "a": 3.102, "c": 11.222}, "magnetic_order": "none"}, {"method": "revTPSS", "program": "VASP 6.6.1", "values": {"volume": 11.63, "a": 3.082, "c": 11.302}, "magnetic_order": "none"}, {"method": "r²SCAN", "program": "our DFT code", "values": {"volume": 11.77, "a": 3.11, "c": 11.243}, "magnetic_order": "none", "vCPU_hours": 0.22, "longest_run": "Our DFT code, r²SCAN single point with band energies (8 atoms, 676 k-points, bands at 204 k-points): 16 s on 4 vCPUs (AMD EPYC)"}, {"method": "r²SCAN", "program": "VASP 6.6.1", "values": {"volume": 11.78, "a": 3.11, "c": 11.248}, "magnetic_order": "none"}, {"method": "r²SCAN+D3", "program": "our DFT code", "values": {"volume": 11.58, "a": 3.092, "c": 11.193}, "magnetic_order": "none", "vCPU_hours": 0.22, "longest_run": "Our DFT code, r²SCAN+D3 relaxation (8 atoms, 576 k-points, 5 steps): 17 s on 4 vCPUs (AMD EPYC)"}, {"method": "r²SCAN+D4", "program": "our DFT code", "values": {"volume": 11.68, "a": 3.101, "c": 11.217}, "magnetic_order": "none", "vCPU_hours": 0.23, "longest_run": "Our DFT code, r²SCAN+D4 single point with band energies (8 atoms, 676 k-points, bands at 204 k-points): 28 s on 4 vCPUs (AMD EPYC)"}, {"method": "r²SCAN+rVV10", "program": "our DFT code", "values": {"volume": 11.7, "a": 3.103, "c": 11.221}, "magnetic_order": "none", "vCPU_hours": 0.22, "longest_run": "Our DFT code, r²SCAN+rVV10 single point (8 atoms, 484 k-points, spin-polarised, light settings): 14 s on 4 vCPUs (AMD EPYC)"}, {"method": "SCAN", "program": "VASP 6.6.1", "values": {"volume": 11.64, "a": 3.091, "c": 11.258}, "magnetic_order": "none"}], "functionals with a Hubbard U": [{"method": "PBE+U", "program": "our DFT code", "values": {"volume": 12.53, "a": 3.134, "c": 11.787}, "magnetic_order": "antiferromagnetic", "vCPU_hours": 0.98, "longest_run": "Our DFT code, PBE+U single point (8 atoms, 363 k-points, spin-polarised, light settings): 53 s on 4 vCPUs (AMD EPYC)"}], "hybrid functionals": [{"method": "B3LYP", "program": "our DFT code", "values": {"volume": 11.95, "a": 3.135, "c": 11.232}, "magnetic_order": "none", "vCPU_hours": 1.8, "longest_run": "Our DFT code, B3LYP single point (8 atoms, 192 k-points, spin-polarised): 2.4 min on 16 vCPUs (AMD EPYC)"}, {"method": "HSE06", "program": "our DFT code", "values": {"volume": 11.47, "a": 3.083, "c": 11.146}, "magnetic_order": "none", "vCPU_hours": 2.1, "longest_run": "Our DFT code, HSE06 relaxation (8 atoms, 192 k-points, 5 steps): 3.4 min on 16 vCPUs (Intel Xeon)"}, {"method": "HSE06+D3", "program": "our DFT code", "values": {"volume": 10.99, "a": 3.037, "c": 11.014}, "magnetic_order": "none", "vCPU_hours": 1.9, "longest_run": "Our DFT code, HSE06+D3 relaxation (8 atoms, 192 k-points, 5 steps): 3.5 min on 16 vCPUs (Intel Xeon)"}, {"method": "HSEsol", "program": "our DFT code", "values": {"volume": 11.23, "a": 3.061, "c": 11.071}, "magnetic_order": "none", "vCPU_hours": 1.3, "longest_run": "Our DFT code, HSEsol relaxation (8 atoms, 192 k-points, 5 steps): 92 s on 16 vCPUs (AMD EPYC)"}, {"method": "PBE0", "program": "our DFT code", "values": {"volume": 11.45, "a": 3.081, "c": 11.14}, "magnetic_order": "none", "vCPU_hours": 2.7, "longest_run": "Our DFT code, PBE0 single point (8 atoms, 192 k-points, spin-polarised): 5.1 min on 16 vCPUs (AMD EPYC)"}, {"method": "r²SCAN0", "program": "our DFT code", "values": {"volume": 11.39, "a": 3.082, "c": 11.072}, "magnetic_order": "none", "vCPU_hours": 2.4, "longest_run": "Our DFT code, r²SCAN0 single point (8 atoms, 192 k-points, spin-polarised): 4.4 min on 16 vCPUs (AMD EPYC)"}, {"method": "r²SCANh", "program": "our DFT code", "values": {"volume": 11.61, "a": 3.098, "c": 11.173}, "magnetic_order": "none", "vCPU_hours": 2.6, "longest_run": "Our DFT code, r²SCANh single point (8 atoms, 192 k-points, spin-polarised): 5.8 min on 16 vCPUs (Intel Xeon)"}]}}